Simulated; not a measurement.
{"formula": "NaLiTe", "space_group": "Pnma", "property": "Bader charges", "method": {"name": "r²SCAN+rVV10, with Bader's analysis of the density", "program": "our DFT code", "known_error": "In our tests on over 100 crystals, our DFT code's and VASP's mean charges of an element differed by 0.01 e in the median, and by about 0.3 e at most, in perchlorates, where our DFT code's match a calculation with all the electrons."}, "notes": ["A Bader charge is not an oxidation state: in a salt it's usually smaller, and in an alloy it also counts how the atoms share the space.", "Our own script averages the atoms' charges, and gives any maximum of the density on a bond between two like atoms of a non-metal or metalloid to those atoms.", "The values leave out spin–orbit coupling.", "The remaining notes are on the crystal's structure and ground state.", "The gap in r²SCAN+rVV10 is typically 20 to 30% too narrow, by our tests.", "With spin–orbit coupling a gap in r²SCAN+rVV10 is usually too narrow, so it needn't be nearer the real one than the gap without."], "values": {"mean_charges_e": {"Na": 0.84, "Li": 0.87, "Te": -1.71}, "mean_basin_volumes_Å3": {"Na": 10.3, "Li": 4.0, "Te": 58.0}}, "structure": {"cell": {"a": 7.641, "b": 4.565, "c": 8.29}, "sites": [["Na", "4c", 0.0151, 0.25, 0.1855], ["Li", "4c", 0.1428, 0.25, 0.5711], ["Te", "4c", 0.2738, 0.25, 0.8921]], "relaxed_in": "r²SCAN+rVV10", "starting_structure": "a measured one from the Crystallography Open Database"}, "ground_state": {"method": "r²SCAN+rVV10", "program": "our DFT code", "energy_above_hull_meV_per_atom": 0, "magnetic_order": "none"}, "run_times": {"this_property": ["Our DFT code, r²SCAN+rVV10 single point with Bader charges (12 atoms, 144 k-points): 22 s on 4 vCPUs (AMD EPYC)."]}}